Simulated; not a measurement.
{"formula": "RuGa2", "space_group": "Fddd", "property": "Seebeck coefficient against doping and temperature", "of": {"carriers": "electrons"}, "method": {"name": "Boltzmann equation at a constant relaxation time, on r²SCAN's bands with spin–orbit coupling", "program": "The DFT code and BoltzTraP2 26.3.1", "known_error": "In our tests on 18 doped crystals with gaps under 1 eV in r²SCAN, it missed 76 measured coefficients by 24 μV/K in the median, and nine in ten by under 100."}, "notes": ["BoltzTraP2 interpolated the bands from 363 k-points that symmetry leaves distinct, and misses further points near the edges by about 1 meV.", "In an intermetallic compound of a transition metal, HSE06 can make the gap far too wide.", "The undoped values hang on the gap, and the coefficient above all on the assumption that electrons and holes have the same relaxation time.", "Each mass is that of one parabolic band with as many electrons and the same conductivity or Seebeck coefficient. Those are of the electrons alone, and count the undoped crystal's own among them.", "The values without an axis are for grains of all orientations side by side.", "While one sign of carrier conducts, the coefficient depends on how the relaxation time changes with energy, and not on its length. The second set of values has scattering in proportion to the density of states, which in doped crystals missed measurements by more, nearly always falling short, and sometimes had the wrong sign.", "Doping only moves the Fermi level in the static crystal's bands, which is crude at 10²¹ per cm³. Phonon drag and polarons are left out, and whether the crystal can be so doped or so heated isn't calculated.", "The remaining notes are on the crystal's structure and ground state.", "In an intermetallic compound, boride, carbide or silicide of a transition metal, the gap in r²SCAN can be too wide as well as too narrow."], "caution": "Some of these results are doubtful; see the notes after them.", "values": {"net_doping_per_cm3": [1e+18, 1e+19, 1e+20, 1e+21], "seebeck_coefficient_microvolt_per_K": {"300 K": [-505, -463, -270, -104], "600 K": [162, -68, -346, -174], "900 K": [137, 101, -253, -220]}, "seebeck_coefficient_with_scattering_by_density_of_states_microvolt_per_K": {"300 K": [473, -317, -228, -80], "600 K": [221, 278, 61, -137], "900 K": [152, 167, 227, -109]}, "seebeck_coefficient_by_axis_microvolt_per_K": {"a": {"300 K": [-334, -457, -267, -111], "600 K": [225, 100, -341, -190], "900 K": [178, 164, -151, -227]}, "b": {"300 K": [-560, -477, -283, -108], "600 K": [112, -165, -358, -177], "900 K": [105, 54, -298, -222]}, "c": {"300 K": [-565, -456, -262, -97], "600 K": [102, -174, -339, -163], "900 K": [100, 50, -290, -213]}}, "conductivity_over_relaxation_time_1e18_per_ohm_m_s": {"300 K": [0.017, 0.15, 1.5, 16], "600 K": [0.55, 0.4, 1.7, 17], "900 K": [2.3, 2.1, 2.2, 18]}, "conductivity_over_relaxation_time_by_axis_1e18_per_ohm_m_s": {"a": {"300 K": [0.013, 0.096, 0.96, 10], "600 K": [0.79, 0.45, 1.1, 12], "900 K": [3.2, 2.7, 1.9, 13]}, "b": {"300 K": [0.016, 0.14, 1.5, 17], "600 K": [0.41, 0.35, 1.7, 19], "900 K": [1.8, 1.7, 2.3, 20]}, "c": {"300 K": [0.023, 0.21, 2.1, 21], "600 K": [0.46, 0.41, 2.1, 21], "900 K": [2.0, 1.8, 2.5, 21]}}, "undoped_seebeck_coefficient_microvolt_per_K": {"300 K": 344, "600 K": 177, "900 K": 140}, "undoped_seebeck_coefficient_with_scattering_by_density_of_states_microvolt_per_K": {"300 K": 422, "600 K": 212, "900 K": 151}, "undoped_seebeck_coefficient_by_axis_microvolt_per_K": {"a": {"300 K": 419, "600 K": 228, "900 K": 179}, "b": {"300 K": 294, "600 K": 135, "900 K": 110}, "c": {"300 K": 251, "600 K": 126, "900 K": 105}}, "undoped_conductivity_over_relaxation_time_1e18_per_ohm_m_s": {"300 K": 0.018, "600 K": 0.6, "900 K": 2.4}, "undoped_conductivity_over_relaxation_time_by_axis_1e18_per_ohm_m_s": {"a": {"300 K": 0.027, "600 K": 0.86, "900 K": 3.3}, "b": {"300 K": 0.013, "600 K": 0.44, "900 K": 1.9}, "c": {"300 K": 0.015, "600 K": 0.49, "900 K": 2.0}}, "undoped_carriers_of_each_sign_per_cm3": {"300 K": 1.2e+17, "600 K": 4.2e+18, "900 K": 1.8e+19}, "fermi_level_above_the_conduction_band_bottom_eV": {"300 K": [-0.13, -0.07, -0.01, 0.1], "600 K": [-0.24, -0.19, -0.08, 0.08], "900 K": [-0.3, -0.28, -0.16, 0.04]}, "conductivity_mass_in_electron_masses": {"300 K": [1.9, 1.9, 1.9, 1.7], "600 K": [1.7, 1.7, 1.7, 1.6], "900 K": [1.6, 1.6, 1.6, 1.6]}, "seebeck_mass_in_electron_masses": {"300 K": [3.7, 3.7, 3.7, 3.8], "600 K": [3.8, 3.8, 3.8, 3.8], "900 K": [3.8, 3.8, 3.8, 3.8]}, "highest_power_factor_over_relaxation_time_1e10_W_per_m_K2_s": {"300 K": 17, "600 K": 52, "900 K": 86}, "doping_at_that_power_factor_per_cm3": {"300 K": 9e+20, "600 K": 1e+21, "900 K": 1e+21}, "seebeck_coefficient_at_that_power_factor_microvolt_per_K": {"300 K": -110, "600 K": -174, "900 K": -220}, "gap_of_these_bands_eV": 0.27}, "structure": {"origin_choice": 2, "cell": {"a": 4.726, "b": 8.186, "c": 8.682}, "sites": [["Ru", "8a", 0.125, 0.125, 0.125], ["Ga", "16f", 0.125, 0.4556, 0.125]], "relaxed_in": "r²SCAN", "starting_structure": "a calculated one from the Materials Project"}, "ground_state": {"method": "r²SCAN", "program": "dft", "energy_above_hull_meV_per_atom": 0, "magnetic_order": "none"}, "notes_on_the_results": {"notes": ["The undoped crystal's own electrons and holes change the coefficient by 10 μV/K or more up to 10¹⁸ per cm³ at 300 K, up to 10²⁰ at 600 K and up to 10²⁰ at 900 K, and the second set's often at heavier doping and lower temperature too. Those values, of which some even have their sign reversed, hang on the gap, and on giving electrons and holes the same relaxation time. HSE06 gives these bands a gap of 0.59 eV.", "The bands have a gap of 0.27 eV, against a gap of 0.27 eV without spin–orbit coupling.", "Within 0.3 eV of their bottom, the conduction bands have minima at a point near k = (0.67, 0, 0) (2 valleys). Here k is in the reciprocal axes of the conventional cell. Valleys with a barrier of under 15 meV between them count as one.", "The highest power factor is sought among the dopings of 10¹⁷ to 10²¹ per cm³ that give the coefficient the carriers' own sign, and leave the Fermi level within 0.5 eV of the gap. At 600 and 900 K it is still rising at one of those limits."]}, "run_times": {"this_property": ["r²SCAN+SOC single point with band energies, 3 runs (6 atoms, 6×6×6 k-mesh): from 8 s (bands at 54 k-points) to 20 s (bands at 254 k-points) on 16 vCPUs (AMD EPYC), summing to 37 s.", "BoltzTraP2, band interpolation and Boltzmann transport (6 atoms, 6 bands, 363 irreducible k-points): 8 s on 4 vCPUs (AMD EPYC).", "BoltzTraP2, band interpolation and search for valleys (6 atoms, 6 bands, 363 irreducible k-points): 5 s on 4 vCPUs (AMD EPYC).", "Together these used 11 vCPU-minutes."]}}